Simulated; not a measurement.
{"formula": "Y3IrGa3Ge2", "space_group": "P-62m", "property": "orbital make-up of the electronic states", "method": {"name": "r²SCAN, with Löwdin's projections of the states", "program": "our DFT code", "known_error": "In our tests on 61 crystals, our DFT code and VASP agreed within 0.05 eV on a centre and 1 point on a share nine times in ten, but another choice of orbitals often changes a share by 10 to 60% of itself, and typically moves a centre by 0.1 eV, or by 0.3 for an early metal's d and 0.7 for a metal's p."}, "notes": ["Our DFT code projects the states on free atoms' orbitals, made orthogonal by Löwdin's method, and our own script averages over energy, so counts and shares are approximate.", "A shell's centre is the mean energy of the middle 80% of its filled states, over all its element's atoms, and its marks are the means around their 10% and 90% points. Its count includes its share of the bonds, so a formally empty shell has one too.", "Energies are from the Fermi level, and states are counted down to −12 eV, or −17 for Y 4d, Ga 4s, Ga 4p, Ge 4s and Ge 4p. A shell may have gaps between its marks, so its centre is a mean and needn't be a level. Weight in a distant band can pull a mark far out, and the centre too.", "Densities of states are of both spins, and are converged to about 5%, except beside narrow peaks and in dips. Those at the Fermi level are averaged over about 0.1 eV, so beside a steep edge they take in its tail.", "The rest of the states lies in shells that aren't named, such as most elements' outer s, or in no orbital, as between the atoms. Most metals' empty p shells aren't projected on, so their neighbours' counts and shares take in part of that weight.", "The d shell of Y is wide enough to take in part of the neighbours' states, so its weight in the filled states and at the Fermi level can be too high.", "These states are calculated without spin–orbit coupling, which would split Ir 5d."], "values": {"filled_shells": {"Y 4d": {"electrons_per_atom": 2.1, "centre_eV": -3.0, "lower_mark_eV": -8.0, "upper_mark_eV": -0.6}, "Ir 5d": {"electrons_per_atom": 8.0, "centre_eV": -3.23, "lower_mark_eV": -4.9, "upper_mark_eV": -1.9}, "Ga 4s": {"electrons_per_atom": 1.1, "centre_eV": -7.33, "lower_mark_eV": -10.3, "upper_mark_eV": -3.1}, "Ga 4p": {"electrons_per_atom": 2.2, "centre_eV": -3.93, "lower_mark_eV": -8.9, "upper_mark_eV": -1.2}, "Ge 4s": {"electrons_per_atom": 1.3, "centre_eV": -9.22, "lower_mark_eV": -10.6, "upper_mark_eV": -5.2}, "Ge 4p": {"electrons_per_atom": 3.0, "centre_eV": -3.12, "lower_mark_eV": -6.3, "upper_mark_eV": -1.5}}, "states_at_the_fermi_level_per_eV_per_atom": 0.22, "mean_states_per_eV_per_atom_in_ranges_from_the_fermi_level": {"−1.5 to 0 eV": 0.3, "−0.3 to 0 eV": 0.2, "0 to 0.3 eV": 0.34, "0 to 1.5 eV": 0.54}, "shares_at_the_fermi_level_percent": {"Y 4d": 59, "Ga 4p": 18, "Ir 5d": 8, "Ge 4p": 8, "Ga 4s": 2, "Ge 4s": 1, "the rest": 4}, "states_at_the_fermi_level_per_eV_per_atom_of_its_element": {"Y 4d": 0.39, "Ir 5d": 0.16, "Ga 4s": 0.013, "Ga 4p": 0.12, "Ge 4s": 0.013, "Ge 4p": 0.077}}, "structure": {"cell": {"a": 6.967, "c": 4.197}, "sites": [["Y", "3f", 0.4113, 0, 0], ["Ir", "1a", 0, 0, 0], ["Ga", "3g", 0.7697, 0, 0.5], ["Ge", "2d", "1/3", "2/3", 0.5]], "relaxed_in": "r²SCAN", "starting_structure": "a calculated one from the Alexandria database"}, "ground_state": {"method": "r²SCAN", "program": "our DFT code", "energy_above_hull_meV_per_atom": 0, "magnetic_order": "none"}, "notes_on_the_results": {"notes": ["Within 1.5 eV of the Fermi level the density of states, per eV and atom and averaged over about 0.1 eV, is highest (0.95) at +1.30 eV. Within 1.5 eV of the Fermi level it is lowest (0.15) at −0.65 eV."]}, "run_times": {"this_property": ["Our DFT code, r²SCAN single point with density of states (9 atoms, 324 k-points, 1,936-point k-mesh for the density of states): 26 s on 16 vCPUs (AMD EPYC)."]}}